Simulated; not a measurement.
{"formula": "Hf2AsN", "space_group": "P6_3/mmc", "property": "orbital make-up of the electronic states", "method": {"name": "r²SCAN, with Löwdin's projections of the states", "program": "our DFT code", "known_error": "In our tests on 61 crystals, our DFT code and VASP agreed within 0.05 eV on a centre and 1 point on a share nine times in ten, but another choice of orbitals often changes a share by 10 to 60% of itself, and typically moves a centre by 0.1 eV, or by 0.3 for an early metal's d and 0.7 for a metal's p."}, "notes": ["Our DFT code projects the states on free atoms' orbitals, made orthogonal by Löwdin's method, and our own script averages over energy, so counts and shares are approximate.", "A shell's centre is the mean energy of the middle 80% of its filled states, over all its element's atoms, and its marks are the means around their 10% and 90% points. Its count includes its share of the bonds, so a formally empty shell has one too.", "What a shell has below the lowest energy that is counted, as in the 2s bands of N, O and F, is left out, so its count can be short.", "Energies are from the Fermi level, and states are counted down to −12 eV, or −17 for As 4s. A shell may have gaps between its marks, so its centre is a mean and needn't be a level. Weight in a distant band can pull a mark far out, and the centre too.", "Densities of states are of both spins, and are converged to about 5%, except beside narrow peaks and in dips. Those at the Fermi level are averaged over about 0.1 eV, so beside a steep edge they take in its tail.", "The rest of the states lies in shells that aren't named, such as most elements' outer s, or in no orbital, as between the atoms. Most metals' empty p shells aren't projected on, so their neighbours' counts and shares take in part of that weight.", "These states are calculated without spin–orbit coupling, which would split Hf 5d."], "structure": {"cell": {"a": 3.409, "c": 12.113}, "sites": [["Hf", "4f", "1/3", "2/3", 0.5978], ["As", "2c", "1/3", "2/3", 0.25], ["N", "2a", 0, 0, 0]], "relaxed_in": "r²SCAN", "starting_structure": "a calculated one from the Open Quantum Materials Database"}, "values": {"filled_shells": {"Hf 5d": {"electrons_per_atom": 2.7, "centre_eV": -3.6, "lower_mark_eV": -7.4, "upper_mark_eV": -0.8}, "As 4s": {"electrons_per_atom": 1.5, "centre_eV": -11.86, "lower_mark_eV": -12.9, "upper_mark_eV": -9.1}, "As 4p": {"electrons_per_atom": 3.7, "centre_eV": -3.69, "lower_mark_eV": -6.0, "upper_mark_eV": -1.3}, "N 2p": {"electrons_per_atom": 4.1, "centre_eV": -5.74, "lower_mark_eV": -7.1, "upper_mark_eV": -4.1}}, "states_at_the_fermi_level_per_eV_per_atom": 0.14, "mean_states_per_eV_per_atom_in_ranges_from_the_fermi_level": {"−1.5 to 0 eV": 0.37, "−0.3 to 0 eV": 0.15, "0 to 0.3 eV": 0.14, "0 to 1.5 eV": 0.36}, "shares_at_the_fermi_level_percent": {"Hf 5d": 84, "As 4p": 6, "N 2p": 5, "As 4s": 1, "the rest": 4}, "states_at_the_fermi_level_per_eV_per_atom_of_its_element": {"Hf 5d": 0.24, "As 4s": 0.004, "As 4p": 0.037, "N 2p": 0.029}}, "ground_state": {"method": "r²SCAN", "program": "our DFT code", "energy_above_hull_meV_per_atom": 118, "magnetic_order": "none"}, "notes_on_the_results": {"notes": ["Within 1.5 eV of the Fermi level the density of states, per eV and atom and averaged over about 0.1 eV, is highest (0.62) at the upper end of that range. Within 1.5 eV of the Fermi level it is lowest (0.13) at +0.10 eV."]}, "run_times": {"this_property": ["Our DFT code, r²SCAN single point with density of states (8 atoms, 432 k-points, 2,904-point k-mesh for the density of states): 47 s on 4 vCPUs (Intel Xeon)."]}}